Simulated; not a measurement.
{"formula": "MnIr4CuGa2", "space_group": "P4/mmm", "property": "plasma frequency and Fermi velocity", "method": {"name": "r²SCAN", "program": "The DFT code and BoltzTraP2 26.3.1", "known_error": "In our tests on 28 metals, its plasma frequencies missed the measured ones by 13% in the median and were mostly too high, most of all in the magnets Fe and FeSn, at 1.7 and 2.6 times the measured."}, "notes": ["BoltzTraP2 interpolated the bands from 1129 irreducible k-points. The sums over the Fermi surface are at 300 K, without spin–orbit coupling, averaged over magnetic domains. The plasma frequency is Drude's, unscreened. All electrons are taken to have one mean free path λ, which isn't calculated. Correlations that make electrons heavier are left out.", "These are the figures of the magnetic order that is given, and can change much with that order.", "The remaining notes are on the crystal's structure and ground state.", "r²SCAN can give a metal moments that are too large, or that the real one lacks, and can choose the wrong order."], "structure": {"cell": {"a": 4.248, "c": 6.001}, "sites": [["Mn", "1a", 0, 0, 0], ["Ir", "4i", 0, 0.5, 0.2512], ["Cu", "1d", 0.5, 0.5, 0.5], ["Ga", "1b", 0, 0, 0.5], ["Ga", "1c", 0.5, 0.5, 0]], "relaxed_in": "r²SCAN", "starting_structure": "a calculated one from the Open Quantum Materials Database"}, "values": {"plasma_frequency_eV": 4.32, "rms_fermi_velocity_1e5_m_per_s": 4.78, "resistivity_times_mean_free_path_1e-16_ohm_m2": 13.8, "lowest_plasma_frequency_eV": 3.96, "highest_plasma_frequency_eV": 4.49, "resistivity_times_mean_free_path_along_best_axis_1e-16_ohm_m2": 12.6, "resistivity_times_mean_free_path_along_worst_axis_1e-16_ohm_m2": 17.1}, "ground_state": {"method": "r²SCAN", "program": "dft", "energy_above_hull_meV_per_atom": 23, "magnetic_order": "antiferromagnetic"}, "notes_on_the_results": {"notes": ["The plasma frequency is 4.49 eV in the ab plane and 3.96 along c, with a root mean square of 4.32. On their own k-mesh, these sums have 0.42 states per eV and atom at the Fermi level.", "The resistivity times λ is 12.6 × 10⁻¹⁶ Ω m² in the ab plane and 17.1 along c, with a harmonic mean of 13.8."]}, "run_times": {"this_property": ["r²SCAN single point with band energies, 10 runs (16 atoms, 384 k-points, spin-polarised): from 37 s (bands at 64 k-points) to 93 s (bands at 376 k-points) on 16 vCPUs (AMD EPYC), summing to 12 min.", "BoltzTraP2, band interpolation and Boltzmann transport, 4 runs (16 atoms, 18 bands): from 6 s (64 irreducible k-points) to 20 s (1,129 irreducible k-points) on 4 vCPUs (Intel Xeon), summing to 40 s.", "Together these used 3.2 vCPU-hours."]}}